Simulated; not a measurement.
{"formula": "Sr2ScF7", "space_group": "P2_1/c", "property": "infrared spectrum", "method": {"name": "r²SCAN, from the harmonic vibrations at Γ and the Born charges", "program": "dft", "known_error": "In our tests of r²SCAN on 200 measured infrared and Raman lines of 41 crystals, half of the frequencies were within 1.6% and nine in ten within 7%, soft ones worst, but no intensity was compared with a measurement."}, "notes": ["By symmetry, the optical modes are 30Ag + 30Bg, seen in Raman spectra alone; and 29Au + 28Bu, seen in infrared spectra alone.", "Only a few kinds of bond are examined in naming a mode's motion, so it may also stretch others.", "The lines are at their harmonic, transverse frequencies. Stability away from Γ wasn't calculated. Intensities are areas, averaged over directions and for a mole of the formula as it's written. A relative one has the largest as 100, and is null where symmetry forbids the line. Brackets give the direction of the field that is absorbed. Only the main shares of the kinetic energy are given.", "The remaining notes are on the crystal's structure and ground state.", "The gap of a halide in r²SCAN is typically 25 to 35% too narrow, by our tests."], "structure": {"cell": {"a": 5.426, "b": 12.186, "c": 8.233, "beta": 90.52}, "sites": [["Sr", "4e", 0.2369, 0.0618, 0.3238], ["Sr", "4e", 0.2366, 0.7204, 0.4469], ["Sc", "4e", 0.2791, 0.1257, 0.7854], ["F", "4e", 0.0156, 0.2457, 0.3048], ["F", "4e", 0.0166, 0.1048, 0.5918], ["F", "4e", 0.2029, 0.5381, 0.2893], ["F", "4e", 0.2067, 0.138, 0.0275], ["F", "4e", 0.3808, 0.574, 0.6279], ["F", "4e", 0.4905, 0.2309, 0.2963], ["F", "4e", 0.4908, 0.1051, 0.5762]], "relaxed_in": "r²SCAN", "starting_structure": "a calculated one from the Materials Project"}, "values": {"infrared_active_lines": 57, "strongest_line_cm-1": 418, "its_intensity_km_per_mol": 341, "total_intensity_km_per_mol": 2865, "highest_polar_longitudinal_frequency_cm-1": 538, "lines": [{"frequency_cm-1": 72, "symmetry": "Au (∥ b)", "relative_intensity": 1, "raman_active": false, "kinetic_energy": "F 47%, Sr 46%"}, {"frequency_cm-1": 74, "symmetry": "Ag", "relative_intensity": null, "raman_active": true, "kinetic_energy": "Sr 57%, F 30%"}, {"frequency_cm-1": 84, "symmetry": "Bg", "relative_intensity": null, "raman_active": true, "kinetic_energy": "F 89%"}, {"frequency_cm-1": 85, "symmetry": "Au (∥ b)", "relative_intensity": 0, "raman_active": false, "kinetic_energy": "Sr 61%, F 30%"}, {"frequency_cm-1": 85, "symmetry": "Ag", "relative_intensity": null, "raman_active": true, "kinetic_energy": "Sr 51%, F 39%"}, {"frequency_cm-1": 87, "symmetry": "Ag", "relative_intensity": null, "raman_active": true, "kinetic_energy": "F 76%, Sr 16%"}, {"frequency_cm-1": 93, "symmetry": "Ag", "relative_intensity": null, "raman_active": true, "kinetic_energy": "Sr 68%, F 23%"}, {"frequency_cm-1": 106, "symmetry": "Ag", "relative_intensity": null, "raman_active": true, "kinetic_energy": "Sr 64%, F 24%"}, {"frequency_cm-1": 107, "symmetry": "Bu (⊥ b)", "relative_intensity": 9, "raman_active": false, "kinetic_energy": "Sr 64%, F 33%"}, {"frequency_cm-1": 108, "symmetry": "Au (∥ b)", "relative_intensity": 0, "raman_active": false, "kinetic_energy": "Sr 52%, F 47%"}, {"frequency_cm-1": 109, "symmetry": "Bg", "relative_intensity": null, "raman_active": true, "kinetic_energy": "Sr 62%, F 31%"}, {"frequency_cm-1": 112, "symmetry": "Bu (⊥ b)", "relative_intensity": 6, "raman_active": false, "kinetic_energy": "Sr 57%, F 41%"}, {"frequency_cm-1": 115, "symmetry": "Bg", "relative_intensity": null, "raman_active": true, "kinetic_energy": "Sr 52%, F 43%"}, {"frequency_cm-1": 117, "symmetry": "Bg", "relative_intensity": null, "raman_active": true, "kinetic_energy": "Sr 77%"}, {"frequency_cm-1": 119, "symmetry": "Bu (⊥ b)", "relative_intensity": 21, "raman_active": false, "kinetic_energy": "F 57%, Sr 40%"}, {"frequency_cm-1": 120, "symmetry": "Au (∥ b)", "relative_intensity": 1, "raman_active": false, "kinetic_energy": "F 67%, Sr 31%"}, {"frequency_cm-1": 121, "symmetry": "Ag", "relative_intensity": null, "raman_active": true, "kinetic_energy": "Sr 67%, F 24%"}, {"frequency_cm-1": 124, "symmetry": "Bg", "relative_intensity": null, "raman_active": true, "kinetic_energy": "Sr 82%"}, {"frequency_cm-1": 128, "symmetry": "Au (∥ b)", "relative_intensity": 9, "raman_active": false, "kinetic_energy": "Sr 59%, F 38%"}, {"frequency_cm-1": 130, "symmetry": "Bu (⊥ b)", "relative_intensity": 0, "raman_active": false, "kinetic_energy": "Sr 72%, F 22%"}, {"frequency_cm-1": 131, "symmetry": "Bg", "relative_intensity": null, "raman_active": true, "kinetic_energy": "Sr 85%"}, {"frequency_cm-1": 135, "symmetry": "Bg", "relative_intensity": null, "raman_active": true, "kinetic_energy": "F 49%, Sr 45%"}, {"frequency_cm-1": 142, "symmetry": "Ag", "relative_intensity": null, "raman_active": true, "kinetic_energy": "Sr 93%"}, {"frequency_cm-1": 145, "symmetry": "Bu (⊥ b)", "relative_intensity": 7, "raman_active": false, "kinetic_energy": "Sr 76%, F 21%"}, {"frequency_cm-1": 148, "symmetry": "Au (∥ b)", "relative_intensity": 16, "raman_active": false, "kinetic_energy": "F 68%, Sr 29%"}, {"frequency_cm-1": 150, "symmetry": "Ag", "relative_intensity": null, "raman_active": true, "kinetic_energy": "F 65%, Sr 31%"}, {"frequency_cm-1": 154, "symmetry": "Bg", "relative_intensity": null, "raman_active": true, "kinetic_energy": "F 53%, Sr 33%"}, {"frequency_cm-1": 157, "symmetry": "Au (∥ b)", "relative_intensity": 0, "raman_active": false, "kinetic_energy": "F 56%, Sr 27%, Sc 17%", "motion": "shifts ScF₇ groups"}, {"frequency_cm-1": 160, "symmetry": "Bu (⊥ b)", "relative_intensity": 8, "raman_active": false, "kinetic_energy": "F 53%, Sr 44%"}, {"frequency_cm-1": 160, "symmetry": "Bu (⊥ b)", "relative_intensity": 22, "raman_active": false, "kinetic_energy": "F 64%, Sr 22%"}, {"frequency_cm-1": 163, "symmetry": "Ag", "relative_intensity": null, "raman_active": true, "kinetic_energy": "F 82%, Sr 16%"}, {"frequency_cm-1": 163, "symmetry": "Au (∥ b)", "relative_intensity": 0, "raman_active": false, "kinetic_energy": "Sr 59%, F 38%"}, {"frequency_cm-1": 165, "symmetry": "Bg", "relative_intensity": null, "raman_active": true, "kinetic_energy": "F 65%, Sr 21%"}, {"frequency_cm-1": 172, "symmetry": "Bu (⊥ b)", "relative_intensity": 20, "raman_active": false, "kinetic_energy": "F 81%"}, {"frequency_cm-1": 172, "symmetry": "Au (∥ b)", "relative_intensity": 5, "raman_active": false, "kinetic_energy": "F 49%, Sr 39%"}, {"frequency_cm-1": 175, "symmetry": "Ag", "relative_intensity": null, "raman_active": true, "kinetic_energy": "F 55%, Sr 40%"}, {"frequency_cm-1": 178, "symmetry": "Bg", "relative_intensity": null, "raman_active": true, "kinetic_energy": "F 70%, Sc 18%"}, {"frequency_cm-1": 178, "symmetry": "Au (∥ b)", "relative_intensity": 11, "raman_active": false, "kinetic_energy": "F 77%, Sr 21%"}, {"frequency_cm-1": 183, "symmetry": "Bg", "relative_intensity": null, "raman_active": true, "kinetic_energy": "F 71%, Sr 27%", "motion": "bends ScF₇ groups"}, {"frequency_cm-1": 185, "symmetry": "Bu (⊥ b)", "relative_intensity": 13, "raman_active": false, "kinetic_energy": "F 93%"}, {"frequency_cm-1": 189, "symmetry": "Au (∥ b)", "relative_intensity": 13, "raman_active": false, "kinetic_energy": "F 87%"}, {"frequency_cm-1": 191, "symmetry": "Au (∥ b)", "relative_intensity": 1, "raman_active": false, "kinetic_energy": "Sr 49%, F 49%"}, {"frequency_cm-1": 191, "symmetry": "Bg", "relative_intensity": null, "raman_active": true, "kinetic_energy": "F 84%"}, {"frequency_cm-1": 191, "symmetry": "Ag", "relative_intensity": null, "raman_active": true, "kinetic_energy": "F 74%, Sr 17%"}, {"frequency_cm-1": 192, "symmetry": "Bu (⊥ b)", "relative_intensity": 3, "raman_active": false, "kinetic_energy": "F 68%, Sr 21%"}, {"frequency_cm-1": 197, "symmetry": "Bu (⊥ b)", "relative_intensity": 37, "raman_active": false, "kinetic_energy": "F 79%, Sr 16%", "motion": "bends ScF₇ groups"}, {"frequency_cm-1": 199, "symmetry": "Ag", "relative_intensity": null, "raman_active": true, "kinetic_energy": "F 83%"}, {"frequency_cm-1": 202, "symmetry": "Bu (⊥ b)", "relative_intensity": 17, "raman_active": false, "kinetic_energy": "F 74%, Sr 23%"}, {"frequency_cm-1": 203, "symmetry": "Au (∥ b)", "relative_intensity": 12, "raman_active": false, "kinetic_energy": "F 77%, Sr 20%", "motion": "bends ScF₇ groups"}, {"frequency_cm-1": 206, "symmetry": "Ag", "relative_intensity": null, "raman_active": true, "kinetic_energy": "F 86%", "motion": "bends ScF₇ groups"}, {"frequency_cm-1": 206, "symmetry": "Bg", "relative_intensity": null, "raman_active": true, "kinetic_energy": "F 83%"}, {"frequency_cm-1": 211, "symmetry": "Bg", "relative_intensity": null, "raman_active": true, "kinetic_energy": "F 86%"}, {"frequency_cm-1": 216, "symmetry": "Bu (⊥ b)", "relative_intensity": 15, "raman_active": false, "kinetic_energy": "F 82%"}, {"frequency_cm-1": 216, "symmetry": "Au (∥ b)", "relative_intensity": 22, "raman_active": false, "kinetic_energy": "F 75%, Sr 21%"}, {"frequency_cm-1": 220, "symmetry": "Ag", "relative_intensity": null, "raman_active": true, "kinetic_energy": "F 73%, Sr 21%"}, {"frequency_cm-1": 221, "symmetry": "Ag", "relative_intensity": null, "raman_active": true, "kinetic_energy": "F 96%"}, {"frequency_cm-1": 230, "symmetry": "Bg", "relative_intensity": null, "raman_active": true, "kinetic_energy": "F 48%, Sr 39%"}, {"frequency_cm-1": 236, "symmetry": "Bu (⊥ b)", "relative_intensity": 9, "raman_active": false, "kinetic_energy": "F 86%", "motion": "bends ScF₇ groups"}, {"frequency_cm-1": 242, "symmetry": "Ag", "relative_intensity": null, "raman_active": true, "kinetic_energy": "F 95%", "motion": "bends ScF₇ groups"}, {"frequency_cm-1": 256, "symmetry": "Au (∥ b)", "relative_intensity": 0, "raman_active": false, "kinetic_energy": "F 80%, Sc 17%", "motion": "bends ScF₇ groups"}, {"frequency_cm-1": 256, "symmetry": "Bu (⊥ b)", "relative_intensity": 0, "raman_active": false, "kinetic_energy": "F 87%", "motion": "bends ScF₇ groups"}, {"frequency_cm-1": 261, "symmetry": "Ag", "relative_intensity": null, "raman_active": true, "kinetic_energy": "F 90%"}, {"frequency_cm-1": 264, "symmetry": "Bg", "relative_intensity": null, "raman_active": true, "kinetic_energy": "F 93%", "motion": "bends ScF₇ groups"}, {"frequency_cm-1": 269, "symmetry": "Bg", "relative_intensity": null, "raman_active": true, "kinetic_energy": "F 97%", "motion": "stretches Sc–F antisymmetrically"}, {"frequency_cm-1": 269, "symmetry": "Au (∥ b)", "relative_intensity": 11, "raman_active": false, "kinetic_energy": "F 89%", "motion": "bends ScF₇ groups"}, {"frequency_cm-1": 278, "symmetry": "Au (∥ b)", "relative_intensity": 1, "raman_active": false, "kinetic_energy": "F 87%"}, {"frequency_cm-1": 281, "symmetry": "Bu (⊥ b)", "relative_intensity": 17, "raman_active": false, "kinetic_energy": "F 79%, Sc 19%", "motion": "bends ScF₇ groups"}, {"frequency_cm-1": 287, "symmetry": "Ag", "relative_intensity": null, "raman_active": true, "kinetic_energy": "F 99%", "motion": "bends ScF₇ groups"}, {"frequency_cm-1": 288, "symmetry": "Bu (⊥ b)", "relative_intensity": 4, "raman_active": false, "kinetic_energy": "F 96%", "motion": "bends ScF₇ groups"}, {"frequency_cm-1": 293, "symmetry": "Bg", "relative_intensity": null, "raman_active": true, "kinetic_energy": "F 97%", "motion": "bends ScF₇ groups"}, {"frequency_cm-1": 298, "symmetry": "Ag", "relative_intensity": null, "raman_active": true, "kinetic_energy": "F 81%, Sc 16%", "motion": "bends ScF₇ groups"}, {"frequency_cm-1": 299, "symmetry": "Au (∥ b)", "relative_intensity": 5, "raman_active": false, "kinetic_energy": "F 89%", "motion": "bends ScF₇ groups"}, {"frequency_cm-1": 303, "symmetry": "Bg", "relative_intensity": null, "raman_active": true, "kinetic_energy": "F 80%, Sc 18%", "motion": "bends ScF₇ groups"}, {"frequency_cm-1": 305, "symmetry": "Bu (⊥ b)", "relative_intensity": 27, "raman_active": false, "kinetic_energy": "F 90%", "motion": "bends ScF₇ groups"}, {"frequency_cm-1": 312, "symmetry": "Ag", "relative_intensity": null, "raman_active": true, "kinetic_energy": "F 89%"}, {"frequency_cm-1": 313, "symmetry": "Au (∥ b)", "relative_intensity": 3, "raman_active": false, "kinetic_energy": "F 70%, Sc 30%", "motion": "bends ScF₇ groups"}, {"frequency_cm-1": 313, "symmetry": "Bg", "relative_intensity": null, "raman_active": true, "kinetic_energy": "F 88%", "motion": "bends ScF₇ groups"}, {"frequency_cm-1": 317, "symmetry": "Bu (⊥ b)", "relative_intensity": 68, "raman_active": false, "kinetic_energy": "F 59%, Sc 39%", "motion": "bends ScF₇ groups"}, {"frequency_cm-1": 317, "symmetry": "Ag", "relative_intensity": null, "raman_active": true, "kinetic_energy": "F 79%, Sc 18%", "motion": "bends ScF₇ groups"}, {"frequency_cm-1": 322, "symmetry": "Bg", "relative_intensity": null, "raman_active": true, "kinetic_energy": "F 96%"}, {"frequency_cm-1": 327, "symmetry": "Au (∥ b)", "relative_intensity": 0, "raman_active": false, "kinetic_energy": "F 97%", "motion": "bends ScF₇ groups"}, {"frequency_cm-1": 335, "symmetry": "Au (∥ b)", "relative_intensity": 18, "raman_active": false, "kinetic_energy": "F 86%", "motion": "bends ScF₇ groups"}, {"frequency_cm-1": 336, "symmetry": "Bu (⊥ b)", "relative_intensity": 6, "raman_active": false, "kinetic_energy": "F 91%", "motion": "stretches Sc–F antisymmetrically"}, {"frequency_cm-1": 342, "symmetry": "Ag", "relative_intensity": null, "raman_active": true, "kinetic_energy": "F 92%", "motion": "bends ScF₇ groups"}, {"frequency_cm-1": 347, "symmetry": "Bu (⊥ b)", "relative_intensity": 40, "raman_active": false, "kinetic_energy": "F 87%", "motion": "bends ScF₇ groups"}, {"frequency_cm-1": 348, "symmetry": "Au (∥ b)", "relative_intensity": 11, "raman_active": false, "kinetic_energy": "F 76%, Sc 23%", "motion": "bends ScF₇ groups"}, {"frequency_cm-1": 348, "symmetry": "Bg", "relative_intensity": null, "raman_active": true, "kinetic_energy": "F 96%"}, {"frequency_cm-1": 349, "symmetry": "Ag", "relative_intensity": null, "raman_active": true, "kinetic_energy": "F 89%", "motion": "bends ScF₇ groups"}, {"frequency_cm-1": 352, "symmetry": "Bg", "relative_intensity": null, "raman_active": true, "kinetic_energy": "F 83%, Sc 16%", "motion": "bends ScF₇ groups"}, {"frequency_cm-1": 357, "symmetry": "Au (∥ b)", "relative_intensity": 6, "raman_active": false, "kinetic_energy": "F 93%", "motion": "bends ScF₇ groups"}, {"frequency_cm-1": 357, "symmetry": "Ag", "relative_intensity": null, "raman_active": true, "kinetic_energy": "F 98%"}, {"frequency_cm-1": 358, "symmetry": "Bu (⊥ b)", "relative_intensity": 3, "raman_active": false, "kinetic_energy": "F 97%"}, {"frequency_cm-1": 362, "symmetry": "Ag", "relative_intensity": null, "raman_active": true, "kinetic_energy": "F 91%", "motion": "bends ScF₇ groups"}, {"frequency_cm-1": 366, "symmetry": "Bg", "relative_intensity": null, "raman_active": true, "kinetic_energy": "F 95%", "motion": "bends ScF₇ groups"}, {"frequency_cm-1": 368, "symmetry": "Bu (⊥ b)", "relative_intensity": 24, "raman_active": false, "kinetic_energy": "F 92%", "motion": "bends ScF₇ groups"}, {"frequency_cm-1": 370, "symmetry": "Au (∥ b)", "relative_intensity": 0, "raman_active": false, "kinetic_energy": "F 99%"}, {"frequency_cm-1": 370, "symmetry": "Bg", "relative_intensity": null, "raman_active": true, "kinetic_energy": "F 97%", "motion": "bends ScF₇ groups"}, {"frequency_cm-1": 379, "symmetry": "Bu (⊥ b)", "relative_intensity": 46, "raman_active": false, "kinetic_energy": "F 81%, Sc 18%"}, {"frequency_cm-1": 383, "symmetry": "Bg", "relative_intensity": null, "raman_active": true, "kinetic_energy": "F 91%"}, {"frequency_cm-1": 388, "symmetry": "Ag", "relative_intensity": null, "raman_active": true, "kinetic_energy": "F 84%", "motion": "bends ScF₇ groups"}, {"frequency_cm-1": 392, "symmetry": "Au (∥ b)", "relative_intensity": 56, "raman_active": false, "kinetic_energy": "F 78%, Sc 22%", "motion": "stretches Sc–F antisymmetrically"}, {"frequency_cm-1": 393, "symmetry": "Bu (⊥ b)", "relative_intensity": 21, "raman_active": false, "kinetic_energy": "F 93%", "motion": "bends ScF₇ groups"}, {"frequency_cm-1": 396, "symmetry": "Au (∥ b)", "relative_intensity": 28, "raman_active": false, "kinetic_energy": "F 82%, Sc 16%", "motion": "stretches Sc–F antisymmetrically"}, {"frequency_cm-1": 396, "symmetry": "Bg", "relative_intensity": null, "raman_active": true, "kinetic_energy": "F 77%, Sc 22%", "motion": "stretches Sc–F antisymmetrically"}, {"frequency_cm-1": 405, "symmetry": "Ag", "relative_intensity": null, "raman_active": true, "kinetic_energy": "F 75%, Sc 23%", "motion": "stretches Sc–F antisymmetrically"}, {"frequency_cm-1": 408, "symmetry": "Au (∥ b)", "relative_intensity": 23, "raman_active": false, "kinetic_energy": "F 73%, Sc 26%", "motion": "stretches Sc–F antisymmetrically"}, {"frequency_cm-1": 414, "symmetry": "Ag", "relative_intensity": null, "raman_active": true, "kinetic_energy": "F 53%, Sc 47%", "motion": "stretches Sc–F antisymmetrically"}, {"frequency_cm-1": 418, "symmetry": "Bu (⊥ b)", "relative_intensity": 100, "raman_active": false, "kinetic_energy": "F 67%, Sc 32%", "motion": "stretches Sc–F antisymmetrically"}, {"frequency_cm-1": 432, "symmetry": "Ag", "relative_intensity": null, "raman_active": true, "kinetic_energy": "F 56%, Sc 42%", "motion": "stretches Sc–F antisymmetrically"}, {"frequency_cm-1": 451, "symmetry": "Bg", "relative_intensity": null, "raman_active": true, "kinetic_energy": "F 68%, Sc 29%", "motion": "stretches Sc–F"}, {"frequency_cm-1": 452, "symmetry": "Au (∥ b)", "relative_intensity": 28, "raman_active": false, "kinetic_energy": "F 64%, Sc 36%", "motion": "stretches Sc–F antisymmetrically"}, {"frequency_cm-1": 476, "symmetry": "Bu (⊥ b)", "relative_intensity": 9, "raman_active": false, "kinetic_energy": "F 94%", "motion": "stretches Sc–F"}, {"frequency_cm-1": 479, "symmetry": "Au (∥ b)", "relative_intensity": 2, "raman_active": false, "kinetic_energy": "F 93%", "motion": "stretches Sc–F"}, {"frequency_cm-1": 480, "symmetry": "Ag", "relative_intensity": null, "raman_active": true, "kinetic_energy": "F 96%", "motion": "stretches Sc–F"}, {"frequency_cm-1": 482, "symmetry": "Bg", "relative_intensity": null, "raman_active": true, "kinetic_energy": "F 72%, Sc 25%", "motion": "stretches Sc–F"}, {"frequency_cm-1": 498, "symmetry": "Bg", "relative_intensity": null, "raman_active": true, "kinetic_energy": "F 59%, Sc 39%", "motion": "stretches Sc–F antisymmetrically"}, {"frequency_cm-1": 516, "symmetry": "Bu (⊥ b)", "relative_intensity": 3, "raman_active": false, "kinetic_energy": "F 58%, Sc 39%", "motion": "stretches Sc–F antisymmetrically"}]}, "ground_state": {"method": "r²SCAN", "program": "dft", "energy_above_hull_meV_per_atom": 0, "magnetic_order": "none"}, "notes_on_the_results": {"notes": ["The Born charges, as means over directions and each element's atoms, are 2.50 for Sr, 3.46 for Sc and −1.21 for F. A line's dipole needn't follow from the mean Born charges, since their principal values run from −1.81 to −0.77 for F."]}, "run_times": {"this_property": ["r²SCAN DFPT Γ-point phonons, permittivity and Born charges with their ground state (40 atoms, 24 k-points, further k-points of its own for the field's response): 3.4 min on 16 vCPUs (AMD EPYC)."]}}